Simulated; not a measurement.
{"formula": "Sc2Rh5GeB2", "space_group": "P4/mbm", "property": "Seebeck coefficient against doping and temperature", "of": {"carriers": "holes"}, "method": {"name": "Boltzmann equation at a constant relaxation time, on HSE06's bands with spin–orbit coupling, as our own script fitted them to its levels and r²SCAN's", "program": "The DFT code and BoltzTraP2 26.3.1", "known_error": "In our tests on five undoped semimetals at 300 K, it had the wrong sign in two, and missed the measured coefficients by 8 to 79 μV/K, while it gave another, Fe₂VAl, a false gap of about 1 eV. In later tests with the DFT code on ScAs and WSi₂, whose bands overlap by over 1 eV, it had the right signs, and missed their small coefficients by up to 7 μV/K. Our only test on a doped crystal whose bands overlap by over 0.1 eV in r²SCAN was Cu₃SbSe₄, which is really a semiconductor, and there it missed measured coefficients by up to 370 μV/K. Our checks add no k-points between the lines that a note describes, so a value can occasionally be off by several times what they show, above all where many bands cross near an edge, as in a supercell."}, "notes": ["Each mass is that of one parabolic band with as many holes and the same conductivity or Seebeck coefficient. Those are of the holes alone, and count the undoped crystal's own among them. The Seebeck mass is null where no such band was found.", "The values without an axis are for grains of all orientations side by side.", "While one sign of carrier conducts, the coefficient depends on how the relaxation time changes with energy, and not on its length. The second set of values has scattering in proportion to the density of states, which in doped crystals missed measurements by more, nearly always falling short, and sometimes had the wrong sign. Among undoped semimetals it had the measured sign in CoSi, NbP, NbAs, TaAs and ScAs, but on r²SCAN's bands not in Fe₂VAl.", "Doping only moves the Fermi level in the static crystal's bands, which is crude at 10²¹ per cm³. Phonon drag and polarons are left out, and whether the crystal can be so doped or so heated isn't calculated."], "caution": "Some of these results are doubtful; see the notes after them.", "values": {"net_doping_per_cm3": [1e+18, 1e+19, 1e+20, 1e+21], "seebeck_coefficient_microvolt_per_K": {"300 K": [-12, -12, -12, -12], "600 K": [-21, -21, -22, -21], "900 K": [-28, -28, -28, -26]}, "seebeck_coefficient_with_scattering_by_density_of_states_microvolt_per_K": {"300 K": [-4, -4, -5, -11], "600 K": [-11, -11, -12, -22], "900 K": [-19, -19, -20, -31]}, "seebeck_coefficient_by_axis_microvolt_per_K": {"a": {"300 K": [-5, -5, -6, -11], "600 K": [-10, -10, -11, -14], "900 K": [-13, -13, -13, -9]}, "c": {"300 K": [-13, -13, -13, -12], "600 K": [-24, -24, -24, -22], "900 K": [-32, -32, -32, -30]}}, "conductivity_over_relaxation_time_1e18_per_ohm_m_s": {"300 K": [200, 200, 200, 170], "600 K": [200, 200, 200, 180], "900 K": [200, 200, 200, 180]}, "conductivity_over_relaxation_time_by_axis_1e18_per_ohm_m_s": {"a": {"300 K": [60, 60, 60, 53], "600 K": [59, 59, 58, 53], "900 K": [58, 58, 58, 55]}, "c": {"300 K": [490, 490, 480, 410], "600 K": [490, 490, 480, 420], "900 K": [500, 500, 490, 440]}}, "undoped_seebeck_coefficient_microvolt_per_K": {"300 K": -12, "600 K": -21, "900 K": -28}, "undoped_seebeck_coefficient_with_scattering_by_density_of_states_microvolt_per_K": {"300 K": -4, "600 K": -11, "900 K": -19}, "undoped_seebeck_coefficient_by_axis_microvolt_per_K": {"a": {"300 K": -5, "600 K": -10, "900 K": -13}, "c": {"300 K": -13, "600 K": -24, "900 K": -32}}, "undoped_conductivity_over_relaxation_time_1e18_per_ohm_m_s": {"300 K": 200, "600 K": 200, "900 K": 200}, "undoped_conductivity_over_relaxation_time_by_axis_1e18_per_ohm_m_s": {"a": {"300 K": 60, "600 K": 59, "900 K": 58}, "c": {"300 K": 490, "600 K": 490, "900 K": 500}}, "undoped_carriers_of_each_sign_per_cm3": {"300 K": 5e+21, "600 K": 5.1e+21, "900 K": 5.1e+21}, "fermi_level_below_the_valence_band_top_eV": {"300 K": [1.2, 1.2, 1.21, 1.3], "600 K": [1.2, 1.2, 1.21, 1.29], "900 K": [1.2, 1.2, 1.21, 1.29]}, "conductivity_mass_in_electron_masses": {"300 K": [3.0, 3.0, 3.1, 3.4], "600 K": [3.0, 3.0, 3.1, 3.4], "900 K": [3.0, 3.0, 3.0, 3.3]}, "seebeck_mass_in_electron_masses": {"300 K": [null, null, null, null], "600 K": [null, null, null, null], "900 K": [null, null, null, null]}, "overlap_of_these_bands_eV": 2.0}, "structure": {"cell": {"a": 9.141, "c": 3.144}, "sites": [["Sc", "4g", 0.1742, 0.6742, 0], ["Rh", "2c", 0, 0.5, 0.5], ["Rh", "8j", 0.0717, 0.2152, 0.5], ["Ge", "2a", 0, 0, 0], ["B", "4g", 0.3761, 0.8761, 0]], "relaxed_in": "r²SCAN", "starting_structure": "a calculated one from the Materials Cloud three-dimensional crystals database, as copied in the data set Massive Atomic Diversity"}, "ground_state": {"method": "r²SCAN", "program": "dft", "energy_above_hull_meV_per_atom": 0, "magnetic_order": "none"}, "notes_on_the_results": {"notes": ["The bands are r²SCAN's, corrected by a fit to HSE06's own levels at 60 k-points. Near the edges the fit misses a point that is left out of it by about 16 meV, on average.", "The bands have an overlap of 2.00 eV, against an overlap of 1.52 eV in r²SCAN with spin–orbit coupling. A narrow gap or an overlap can change much with the method, and these results with it. HSE06 was made self-consistent on a thin k-mesh, which can widen a narrow gap by about 0.05 eV.", "Within 0.3 eV of their top, the valence bands have maxima at a point near k = (0.5, 0, 0.19) (4 valleys). Here k is in the reciprocal axes of the conventional cell. Valleys with a barrier of under 15 meV between them count as one. Where two bands cross, the interpolation can make the crossing look like a valley.", "The sums count the calculated bands' states within 1.2 eV of the band edges, with BoltzTraP2's limit on the Fermi function's argument (fd._FD_XMAX) set to 60. For the second set, our script finds the mean squared velocity at each energy in bins of 0.005 meV, on up to eight randomly shifted k-meshes.", "BoltzTraP2 interpolated the bands from 1,594 k-points that symmetry leaves distinct, and misses further points in and around the overlap by about 2 meV. The crystal's lattice planes lie up to 9.1 Å apart, so each k-point near a band edge was put on a line of 12 across the zone, at right angles to those planes. As a check, the sums were repeated with lines of half as many, and on a coarser mesh of the interpolated bands, each time with other random shifts. That changes the given tables of Seebeck coefficients and conductivities by 3% or less, with a coefficient's size taken as at least 86 μV/K and at most 500. Any that it changes by over 5%, or doesn't give, is null, as is an axis's coefficient wherever its conductivity is. So is any mass or power factor that rests on one, or itself changes by over 10%, or whose best doping isn't settled.", "If the real crystal has a gap, even HSE06 may leave it too narrow or closed, since the structure was relaxed without one, which can move the bonds that set it.", "The undoped crystal's own electrons and holes change the coefficient by 10 μV/K or more up to 10²¹ per cm³ at 300 K, up to 10²¹ at 600 K and up to 10²¹ at 900 K, and the second set's often at heavier doping and lower temperature too. Those values, of which some even have their sign reversed, hang on the overlap, and on giving electrons and holes the same relaxation time.", "The undoped values hang on the overlap, and the coefficient above all on the assumption that electrons and holes have the same relaxation time.", "No doping that was calculated gives the coefficient the carriers' own sign, so they have no power factor."]}, "run_times": {"this_property": ["r²SCAN+SOC single point with band energies, 19 runs (20 atoms, 224 k-points): from 31 s (bands at 8 k-points) to 80 s (bands at 51 k-points) on 16 vCPUs (AMD EPYC), summing to 18 min.", "Gaussian-process model of a hybrid's correction to the bands, 5 runs: 2 s each on 4 vCPUs (Intel Xeon), summing to 10 s.", "HSE06+SOC single point with band energies, 8 runs (20 atoms, 12 k-points, light settings): from 45 s to 91 s (both of those: bands at 6 k-points) on 32 vCPUs (AMD EPYC), summing to 8.3 min.", "r²SCAN+SOC single point with band energies, 17 runs (20 atoms, 224 k-points): from 58 s to 9.3 min (both of those: bands at 56 k-points) on 16 vCPUs (Intel Xeon), summing to 56 min.", "BoltzTraP2, band interpolation and Boltzmann transport, 3 runs (20 atoms, 30 bands): from 62 s (1,332 irreducible k-points) to 1.8 min (1,594 irreducible k-points) on 4 vCPUs (Intel Xeon), summing to 4.0 min.", "BoltzTraP2, band interpolation and search for valleys (20 atoms, 30 bands, 643 irreducible k-points): 10 s on 4 vCPUs (Intel Xeon).", "Together these used 25 vCPU-hours."]}}